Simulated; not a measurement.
{"formula": "Ca5SiO4(PO4)2", "space_group": "P2_12_12_1", "property": "electric field gradients and quadrupole couplings", "method": {"name": "r²SCAN", "program": "dft", "known_error": "In our tests on 74 crystals, 83 quadrupole couplings of various elements lay typically 10% from the measured ones, and within 25% four times in five, though small ones can be far off."}, "notes": ["The gradients are for atoms at rest. Vzz is the tensor's principal value of largest size. A coupling is the size of eQVzz/h, for the isotope's tabulated quadrupole moment Q (Stone, IAEA, INDC(NDS)-0833, 2021). A site's number counts its element's sites in the structure's order.", "The remaining notes are on the crystal's structure and ground state.", "The gap in r²SCAN is typically 20 to 30% too narrow, by our tests."], "caution": "Some of these results are doubtful; see the notes after them.", "structure": {"cell": {"a": 6.734, "b": 10.074, "c": 15.39}, "sites": [["Ca", "4a", 0.0766, 0.1615, 0.3579], ["Ca", "4a", 0.0861, 0.1675, 0.6456], ["Ca", "4a", 0.1164, 0.5686, 0.3394], ["Ca", "4a", 0.1191, 0.5604, 0.6551], ["Ca", "4a", 0.2083, 0.1869, 0.9977], ["Si", "4a", 0.1008, 0.868, 0.3229], ["P", "4a", 0.1023, 0.8688, 0.678], ["P", "4a", 0.2197, 0.5784, 0.9966], ["O", "4a", 0.0083, 0.0807, 0.5034], ["O", "4a", 0.024, 0.7723, 0.4022], ["O", "4a", 0.0292, 0.7796, 0.6028], ["O", "4a", 0.0581, 0.4697, 0.7942], ["O", "4a", 0.0667, 0.476, 0.2057], ["O", "4a", 0.1567, 0.7764, 0.7542], ["O", "4a", 0.1583, 0.7695, 0.2423], ["O", "4a", 0.1902, 0.5634, 0.4986], ["O", "4a", 0.2089, 0.3517, 0.5803], ["O", "4a", 0.2088, 0.3549, 0.4121], ["O", "4a", 0.2157, 0.0447, 0.8636], ["O", "4a", 0.2243, 0.047, 0.1425]], "relaxed_in": "r²SCAN", "starting_structure": "a calculated one from the Materials Project"}, "values": {"sites": {"Ca1": {"Vzz_1e21_V_per_m2": -3.4, "asymmetry": 0.57, "isotope": "43Ca", "quadrupole_coupling_size_MHz": 3.35, "highest_NQR_line_MHz": 0.694}, "Ca2": {"Vzz_1e21_V_per_m2": 3.08, "asymmetry": 0.87, "isotope": "43Ca", "quadrupole_coupling_size_MHz": 3.04, "highest_NQR_line_MHz": 0.598}, "Ca3": {"Vzz_1e21_V_per_m2": -3.41, "asymmetry": 0.52, "isotope": "43Ca", "quadrupole_coupling_size_MHz": 3.36, "highest_NQR_line_MHz": 0.701}, "Ca4": {"Vzz_1e21_V_per_m2": -4.78, "asymmetry": 0.51, "isotope": "43Ca", "quadrupole_coupling_size_MHz": 4.72, "highest_NQR_line_MHz": 0.983}, "Ca5": {"Vzz_1e21_V_per_m2": -3.72, "asymmetry": 0.95, "isotope": "43Ca", "quadrupole_coupling_size_MHz": 3.67, "highest_NQR_line_MHz": 0.711}, "Si": {"Vzz_1e21_V_per_m2": 1.29, "asymmetry": 0.72}, "P1": {"Vzz_1e21_V_per_m2": -1.15, "asymmetry": 0.77}, "P2": {"Vzz_1e21_V_per_m2": 1.05, "asymmetry": 0.87}, "O1": {"Vzz_1e21_V_per_m2": 7.78, "asymmetry": 0.07, "Vzz_axis": "towards a neighbouring P", "isotope": "17O", "quadrupole_coupling_size_MHz": 4.81, "highest_NQR_line_MHz": 1.44}, "O2": {"Vzz_1e21_V_per_m2": 3.91, "asymmetry": 0.55, "Vzz_axis": "towards a neighbouring Si", "isotope": "17O", "quadrupole_coupling_size_MHz": 2.42, "highest_NQR_line_MHz": 0.689}, "O3": {"Vzz_1e21_V_per_m2": 8.12, "asymmetry": 0.27, "Vzz_axis": "towards a neighbouring P", "isotope": "17O", "quadrupole_coupling_size_MHz": 5.03, "highest_NQR_line_MHz": 1.49}, "O4": {"Vzz_1e21_V_per_m2": 8.03, "asymmetry": 0.11, "Vzz_axis": "towards a neighbouring P", "isotope": "17O", "quadrupole_coupling_size_MHz": 4.97, "highest_NQR_line_MHz": 1.49}, "O5": {"Vzz_1e21_V_per_m2": 3.83, "asymmetry": 0.21, "Vzz_axis": "towards a neighbouring Si", "isotope": "17O", "quadrupole_coupling_size_MHz": 2.37, "highest_NQR_line_MHz": 0.705}, "O6": {"Vzz_1e21_V_per_m2": 7.89, "asymmetry": 0.18, "Vzz_axis": "towards a neighbouring P", "isotope": "17O", "quadrupole_coupling_size_MHz": 4.88, "highest_NQR_line_MHz": 1.46}, "O7": {"Vzz_1e21_V_per_m2": 3.61, "asymmetry": 0.29, "Vzz_axis": "towards a neighbouring Si", "isotope": "17O", "quadrupole_coupling_size_MHz": 2.23, "highest_NQR_line_MHz": 0.659}, "O8": {"Vzz_1e21_V_per_m2": 7.9, "asymmetry": 0.07, "Vzz_axis": "towards a neighbouring P", "isotope": "17O", "quadrupole_coupling_size_MHz": 4.89, "highest_NQR_line_MHz": 1.47}, "O9": {"Vzz_1e21_V_per_m2": 7.59, "asymmetry": 0.08, "Vzz_axis": "towards a neighbouring P", "isotope": "17O", "quadrupole_coupling_size_MHz": 4.7, "highest_NQR_line_MHz": 1.41}, "O10": {"Vzz_1e21_V_per_m2": 7.45, "asymmetry": 0.08, "Vzz_axis": "towards a neighbouring P", "isotope": "17O", "quadrupole_coupling_size_MHz": 4.61, "highest_NQR_line_MHz": 1.38}, "O11": {"Vzz_1e21_V_per_m2": 4.2, "asymmetry": 0.18, "Vzz_axis": "towards a neighbouring Si", "isotope": "17O", "quadrupole_coupling_size_MHz": 2.6, "highest_NQR_line_MHz": 0.775}, "O12": {"Vzz_1e21_V_per_m2": 8.26, "asymmetry": 0.03, "Vzz_axis": "towards a neighbouring P", "isotope": "17O", "quadrupole_coupling_size_MHz": 5.12, "highest_NQR_line_MHz": 1.53}}}, "ground_state": {"method": "r²SCAN", "program": "dft", "energy_above_hull_meV_per_atom": 0, "magnetic_order": "none"}, "notes_on_the_results": {"notes": ["By Löwdin's projections, O12's p orbital along the axis of Vzz holds 1.56 electrons, and the two across it 1.77 each on average; O3's p orbital along the axis of Vzz holds 1.56 electrons, and the two across it 1.77 each on average; O4's p orbital along the axis of Vzz holds 1.56 electrons, and the two across it 1.77 each on average. These counts move charge from anions to cations, so they compare only between sites with like neighbours, and to about 0.03 electron. In our tests such counts followed large changes of a gradient, but not always those of about 10%.", "Where the asymmetry is near 1, Vzz's sign and axis say little."]}, "run_times": {"this_property": ["r²SCAN single point with electric field gradients (80 atoms, 36 k-points): 59 s on 16 vCPUs (Intel Xeon).", "r²SCAN single point (80 atoms, 36 k-points): 57 s on 16 vCPUs (AMD EPYC).", "Together these used 31 vCPU-minutes."]}}